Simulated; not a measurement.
{"property": "formation energy and charge levels of a defect in a 2D semiconductor or insulator", "host": "monolayer WSSe (Janus 2H)", "formula": "WSSe", "defect": "Nb on a site of W", "symbol": "Nb_W", "series": ["Atoms on a site of W, in monolayer WSSe, with what is put in changing", "Monolayers with Nb on the site of a cation, with the host changing"], "method": "Plane-wave PAW DFT in our DFT code, on a free-standing monolayer that repeats only in its plane, with no symmetry and no vibrations. r²SCAN+rVV10 made 57 rough relaxations in a cell of 48 sites at one k-point, from different sites, remade bonds, random moves and net spins, and from the lowest neutral shapes among 120 relaxations in the learned potential PET-MAD and in another. r²SCAN+rVV10 relaxed the lowest few at each charge in the main cell of 108 sites at Γ, and HSE06, which has no dispersion here, relaxed the lowest few of those, and each charge's shape at the next. r²SCAN+rVV10 also tried HSE06's lowest. rev-vdW-DF2 relaxed only r²SCAN+rVV10's lowest, or failing that HSE06's. Each of these three functionals has its own lattice, which is held. Forces were brought under 0.025 eV/Å. The charges from −2 to +2 were tried. The screened hybrid is a single point on HSE06's structure. It is r²SCAN with a share of exact exchange that follows the sheet's calculated screening, from 7% at short range to 100% at long range. Spin–orbit coupling is only in the values that name it, which are single points with any moment along the normal. Each listed charge's lowest state in the main cell was tested by our DFT code's search for lower electronic states. A charged cell is corrected to a lone defect by our own form of the dielectric-slab correction (after Komsa and others, Phys. Rev. X 4, 031044), with r²SCAN+rVV10's static polarisabilities and the far atoms' potentials.", "lab_check_and_known_error": "This kind missed its lab check for levels, sites and ionisation energies, and passed it for the type of doping. The levels were measured by tunnelling in Mo and W dichalcogenides on substrates, while these sheets are free, and are themselves uncertain by 0.1 to 0.35 eV. With spin–orbit shifts added, HSE06's one-electron levels missed 21 measured depths by 0.30 eV on average (14% of the gap, against a mark of 10%), mostly by being shallower, and ordered 87% of clearly different pairs rightly. Its charge transition levels missed 12 by 0.29 eV (15%), the screened hybrid's by 0.27 (14%), and both ordered only 55% rightly. HSE06 had the measured type of doping in 24 of 26 cases, and the site, shape or spin in 10 of 14, some of them measured on thicker crystals, and two hosts' ionisation energies missed by 3% on average. Before doubtful measurements were set aside those were 25 of 29, 10 of 15 and, for three hosts, 6%. No formation energy was checked against a measurement. In r²SCAN+rVV10, and mostly in Mo and W dichalcogenides, a cell about twice as large moved formation energies and levels by 0.02 eV on average (under 1% of the mean energy or gap), though a shallow carrier's can move by 0.2. In that functional VASP repeated 49 formation energies to 0.02 eV on average (0.7% of their mean size), and 99 levels to under 0.01 eV (0.3% of the gap). In 59 cases from across this kind, a search with three times the starts found an HSE06 state that was over 0.1 eV lower (4% of a typical gap) at 10 of 195 charges, by up to 0.85 eV, though at none in a Mo or W dichalcogenide.", "definitions": "A defect counts as named while its guests stay near their sites and no other atom leaves its own by most of a bond. Other defects of the same atoms, such as swaps, weren't searched in full. Charge transition levels are thermodynamic, between the lowest shapes and spins found at each charge, and include the weakly screened energy of charging a sheet in vacuum. Of the band gaps, only the screened hybrid's and G₀W₀'s have that energy too, so a level just beyond another method's edge (a negative depth) can be inside a free sheet's gap. The screened hybrid's depths can be a few tenths of an eV too large, as its gap is mostly wider than G₀W₀'s and lacks spin–orbit coupling. A substrate or a dielectric would narrow the gap, and make donors and acceptors shallower. A carrier spreads over the cell if its mean weight on the outer half of the atoms is over 60% of that on all. A charge that is only such a carrier isn't counted, and a method that doesn't hold a charge has no value for its levels. A defect that is positive at mid-gap acts as a donor, and one that is negative as an acceptor, while a neutral one may still be a deep trap. There two charges are given where a level lies within 0.1 eV, and a neutral defect's spread carrier counts as given up. The screening length is 2π times the in-plane polarisability. One-electron levels are Kohn–Sham eigenvalues above that method's valence band, aligned by the far atoms with no charge correction. They're among the ten bands on either side of the last filled one, less those that spread over the cell. Without spin or spin–orbit coupling each holds two electrons. HSE06's solid reservoirs have r²SCAN+rVV10's cells, which are scaled to its own minimum unless they hold layers, chains or molecules. In a limit that is rich in one of the host's elements, the monolayer sets the other's, and no further compound is considered. A method in which the monolayer is unstable against its elements has no such limits. Heights count from the bent sheet, and nearest atoms are in Å from the defect's middle, with z along the normal. Moments are Hirshfeld's. A small v is a vacancy.", "notes": ["Nb_W(+1) is counted, in r²SCAN+rVV10 and the runs that start from it, with a net spin of 0 μB.", "Nb_W(+1) has another spin within 0.05 eV in HSE06, so its spin is undecided.", "At the charge +2, HSE06 didn't hold a further hole at the defect.", "At the charge -2, r²SCAN+rVV10 didn't hold a further electron at the defect.", "In the screened hybrid the charge +1 is stable over less than 0.15 eV, which is within the method's error."], "host_values": {"vacuum": "Energies count from the mean of the two faces' vacuum levels. In HSE06 that of the S face, at positive z, lies 0.74 eV above the Se face's.", "lattice_constants_Å": {"HSE06": [3.222], "r²SCAN+rVV10": [3.234], "rev-vdW-DF2": [3.238]}, "bonds_in_HSE06_Å": {"W–S": [2.41], "W–Se": [2.52]}, "band_gap_eV": {"HSE06": 2.24, "screened hybrid": 2.76, "r²SCAN+rVV10": 1.85, "rev-vdW-DF2": 1.74, "r²SCAN+rVV10 with spin–orbit coupling": 1.58, "G₀W₀ from r²SCAN, on HSE06's structure": 2.54}, "valence_band_from_the_vacuum_eV": {"HSE06": -5.82, "screened hybrid": -6.12, "r²SCAN+rVV10": -5.67, "rev-vdW-DF2": -5.64, "r²SCAN+rVV10 with spin–orbit coupling": -5.43}, "static_screening_length_in_r²SCAN+rVV10_Å": 41.2, "formation_energy_eV_per_formula_unit": {"HSE06": -2.31, "r²SCAN+rVV10": -2.05, "rev-vdW-DF2": -1.95}}, "formation_energy_when_neutral_eV": {"from bcc Nb and bcc W": {"HSE06": -0.73, "r²SCAN+rVV10": -0.8, "rev-vdW-DF2": -0.63}}, "charge_with_the_Fermi_level_at_mid_gap": {"HSE06": "-1", "screened hybrid": "-1", "r²SCAN+rVV10": "-1", "rev-vdW-DF2": "-1"}, "charges_stable_within_the_gap": {"HSE06": [0, -1], "screened hybrid": [1, 0, -1]}, "charge_transition_levels": [{"transition": "(+1/0)", "caution": "Some of these results are doubtful; see the notes after them.", "from_the_vacuum_eV": {"HSE06": -6.04, "screened hybrid": -6.03, "r²SCAN+rVV10": -5.94}, "above_the_valence_band_eV": {"HSE06": -0.22, "screened hybrid": 0.09, "r²SCAN+rVV10": -0.27}, "below_the_conduction_band_eV": {"HSE06": 2.46, "screened hybrid": 2.67, "r²SCAN+rVV10": 2.12}, "notes_on_the_results": {"caution": ["The defect overlaps its images, so this value depends on the cell's size. In r²SCAN+rVV10 it moves by -0.14 eV from Γ to the zone's boundary. At the charge +1, r²SCAN+rVV10 has another shape or spin than HSE06, and rev-vdW-DF2 starts from that."]}}, {"transition": "(0/-1)", "caution": "Some of these results are doubtful; see the notes after them.", "from_the_vacuum_eV": {"HSE06": -5.23, "screened hybrid": -5.22, "r²SCAN+rVV10": -5.17, "rev-vdW-DF2": -5.18, "r²SCAN+rVV10 with spin–orbit coupling": -5.03}, "above_the_valence_band_eV": {"HSE06": 0.59, "screened hybrid": 0.89, "r²SCAN+rVV10": 0.5, "rev-vdW-DF2": 0.46, "r²SCAN+rVV10 with spin–orbit coupling": 0.4}, "below_the_conduction_band_eV": {"HSE06": 1.65, "screened hybrid": 1.87, "r²SCAN+rVV10": 1.35, "rev-vdW-DF2": 1.29, "r²SCAN+rVV10 with spin–orbit coupling": 1.18}, "notes_on_the_results": {"caution": ["In r²SCAN+rVV10 with spin–orbit coupling a carrier spreads over the cell, unlike in HSE06."]}}], "agreement_of_the_methods": "HSE06, r²SCAN+rVV10 and rev-vdW-DF2 agree on the sign of the formation energy from the elements, and span 0.17 eV, or 21% of the largest. HSE06, screened hybrid, r²SCAN+rVV10 and rev-vdW-DF2 agree on its charge at mid-gap. From the vacuum, the 3 functionals' (+1/0) levels span 0.10 eV, or 4% of HSE06's gap. From the vacuum, the 4 functionals' (0/-1) levels span 0.06 eV, or 3% of HSE06's gap.", "states": [{"charge": 1, "method": "HSE06", "net_spin_μB": 2, "structure": "One Nb lies 0.05 Å along the normal from a site of W, with 3 S at 2.44 (×2) and 2.46 Å, 3 Se at 2.56 (×2) and 2.58 Å and 6 W at 3.21 (×2), 3.27 (×2) and 3.31 (×2) Å.", "largest_moments_μB": ["Nb 0.29", "W 0.19", "W 0.19", "W 0.17", "W 0.17", "S 0.06"], "Bader_charges_e": ["Nb +1.62"], "one_electron_levels_in_the_gap_eV": {"HSE06": ["0.25: down, empty, 63% on W, 15% on Se, 14% on S, 7% on Nb", "0.37: down, empty, 47% on W, 26% on S, 15% on Nb, 12% on Se"]}, "charge_correction_eV": 0.72, "nearest_atoms": ["Nb 0.00 0.00 0.15", "S 1.64 -0.99 1.65", "S -0.04 1.92 1.65", "S -1.70 -0.98 1.64", "Se -1.67 -0.96 -1.56", "Se -0.04 1.88 -1.59", "Se 1.61 -0.97 -1.59", "W 3.21 -0.02 0.10", "W 1.59 2.79 0.10", "W -1.69 -2.84 0.12", "W -3.31 -0.04 0.12", "W 1.62 -2.84 0.11", "W -1.65 2.83 0.11"], "next_states_found": [{"higher_by_eV": {"HSE06": 0.03}, "net_spin_μB": 0, "structure": "One Nb lies 0.08 Å sideways from a site of W, with 3 S at 2.41 and 2.47 (×2) Å, 3 Se at 2.53 and 2.58 (×2) Å and 6 W at 3.17 (×2), 3.24 (×2) and 3.36 (×2) Å."}]}, {"charge": 0, "method": "HSE06", "net_spin_μB": 1, "structure": "One Nb lies 0.05 Å sideways from a site of W, with 3 S at 2.42 and 2.46 (×2) Å, 3 Se at 2.54 and 2.57 (×2) Å and 6 W at 3.19 (×2), 3.24 (×2) and 3.32 (×2) Å.", "largest_moments_μB": ["W 0.22", "W 0.22", "Nb 0.17"], "Bader_charges_e": ["Nb +1.61"], "one_electron_levels_in_the_gap_eV": {"HSE06": ["0.45: down, empty, 51% on W, 21% on S, 14% on Se, 13% on Nb"], "r²SCAN+rVV10 with spin–orbit coupling": []}, "nearest_atoms": ["Nb 0.00 0.00 0.12", "S 1.63 -0.94 1.65", "S -0.05 1.94 1.63", "S -1.71 -0.93 1.63", "Se -0.05 1.92 -1.59", "Se -1.69 -0.92 -1.59", "Se 1.60 -0.92 -1.62", "W 3.19 0.03 0.09", "W 1.57 -2.78 0.09", "W 1.57 2.83 0.10", "W -1.67 -2.78 0.10", "W -3.32 -0.01 0.11", "W -1.66 2.88 0.11"]}, {"charge": -1, "method": "HSE06", "net_spin_μB": 0, "structure": "One Nb lies on a site of W, with 3 S at 2.45 Å, 3 Se at 2.55 Å and 6 W at 3.24 Å.", "Bader_charges_e": ["Nb +1.58"], "one_electron_levels_in_the_gap_eV": {"HSE06": ["0.05: filled, 47% on W, 29% on S, 12% on Nb, 12% on Se"], "r²SCAN+rVV10 with spin–orbit coupling": []}, "charge_correction_eV": 0.77, "nearest_atoms": ["Nb 0.00 0.00 0.10", "S 0.00 1.91 1.63", "S 1.65 -0.95 1.63", "S -1.65 -0.95 1.63", "Se 0.00 1.89 -1.62", "Se -1.64 -0.94 -1.62", "Se 1.64 -0.94 -1.62", "W -1.61 2.81 0.09", "W 1.62 -2.80 0.09", "W 1.61 2.81 0.09", "W -3.24 0.00 0.09", "W -1.62 -2.80 0.09", "W 3.24 0.00 0.09"]}], "run_times": ["r²SCAN+rVV10 single point in our DFT code (48 atoms): 16 s on 4 vCPUs (AMD EPYC).", "r²SCAN+rVV10 rough relaxations of the search, up to eight in turn, in our DFT code, 14 runs (48 atoms): 54 to 1,956 s each on 4 vCPUs (AMD EPYC, Intel Xeon).", "relaxations with a learned potential, and not DFT (48 atoms): 8 s on one shared H100.", "relaxations with the learned potential PET-MAD, and not DFT (48 atoms): 218 s on 16 vCPUs (AMD EPYC).", "r²SCAN+rVV10 single point in our DFT code, 5 runs (108 atoms): 33 to 118 s each on 16 vCPUs (AMD EPYC, Intel Xeon).", "r²SCAN+rVV10 relaxation in our DFT code, 6 runs (108 atoms): 37 to 296 s each on 16 vCPUs (AMD EPYC, Intel Xeon).", "HSE06 single point in our DFT code (108 atoms): 14 s on one H200.", "HSE06 relaxation in our DFT code, 4 runs (108 atoms): 11 to 19 s each on one H200.", "HSE06 relaxation in our DFT code (108 atoms): 1,507 s on 16 vCPUs (Intel Xeon).", "HSE06 search for a lower electronic state in our DFT code, 3 runs (108 atoms): 32 to 52 s each on one H200.", "HSE06 search for a lower electronic state in our DFT code (108 atoms): 105 s on one H100.", "r²SCAN+rVV10 search for a lower electronic state in our DFT code, 3 runs (108 atoms): 379 to 889 s each on 16 vCPUs (Intel Xeon).", "screened hybrid single point in our DFT code (108 atoms): 34 s on one H200.", "screened hybrid single point with a search for a lower electronic state in our DFT code, 3 runs (108 atoms): 33 to 102 s each on one H200.", "rev-vdW-DF2 single point in our DFT code (108 atoms): 26 s on 16 vCPUs (AMD EPYC).", "rev-vdW-DF2 relaxation with a search for a lower electronic state in our DFT code, 3 runs (108 atoms): 82 to 458 s each on 16 vCPUs (AMD EPYC, Intel Xeon).", "r²SCAN+rVV10 spin–orbit single point in our DFT code (108 atoms): 15 s on one H200.", "r²SCAN+rVV10 spin–orbit single point with a search for a lower electronic state in our DFT code, 3 runs (108 atoms): 16 to 36 s each on one H200."]}